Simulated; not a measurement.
{"formula": "Sc5Co4Al", "space_group": "P4/mmm", "property": "plasma frequency and Fermi velocity", "method": {"name": "r²SCAN", "program": "The DFT code and BoltzTraP2 26.3.1", "known_error": "In our tests on 28 metals, its plasma frequencies missed the measured ones by 13% in the median and were mostly too high, most of all in the magnets Fe and FeSn, at 1.7 and 2.6 times the measured."}, "notes": ["BoltzTraP2 interpolated the bands from 1155 irreducible k-points. The sums over the Fermi surface are at 300 K, without spin–orbit coupling. The plasma frequency is Drude's, unscreened. All electrons are taken to have one mean free path λ, which isn't calculated. Correlations that make electrons heavier are left out.", "These are the figures of the magnetic order that is given, and can change much with that order.", "The remaining notes are on the crystal's structure and ground state.", "r²SCAN puts the magnetic metals Cr, Fe and Co too low in energy beside many of their compounds, so one that has been made can seem unstable, most of all where that element is among its competing phases.", "r²SCAN can give a metal moments that are too large, or that the real one lacks, and can choose the wrong order."], "caution": "The crystal's structure or ground state is in some doubt; see the notes after the results.", "values": {"plasma_frequency_eV": 2.98, "rms_fermi_velocity_1e5_m_per_s": 3.47, "resistivity_times_mean_free_path_1e-16_ohm_m2": 22.8, "lowest_plasma_frequency_eV": 0.61, "highest_plasma_frequency_eV": 3.63, "resistivity_times_mean_free_path_along_best_axis_1e-16_ohm_m2": 15.6, "resistivity_times_mean_free_path_along_worst_axis_1e-16_ohm_m2": 316}, "structure": {"cell": {"a": 3.18, "c": 16.199}, "sites": [["Sc", "1a", 0, 0, 0], ["Sc", "2g", 0, 0, 0.1919], ["Sc", "2g", 0, 0, 0.382], ["Co", "2h", 0.5, 0.5, 0.0971], ["Co", "2h", 0.5, 0.5, 0.2935], ["Al", "1d", 0.5, 0.5, 0.5]], "relaxed_in": "r²SCAN", "starting_structure": "a calculated one from the Alexandria database"}, "ground_state": {"method": "r²SCAN", "program": "dft", "energy_above_hull_meV_per_atom": 4, "magnetic_order": "antiferromagnetic", "kind_of_order_is_decided_in_this_method": false}, "notes_on_the_results": {"notes": ["The plasma frequency is 3.63 eV in the ab plane and 0.61 along c, with a root mean square of 2.98. On their own k-mesh, these sums have 0.46 states per eV and atom at the Fermi level.", "The resistivity times λ is 15.6 × 10⁻¹⁶ Ω m² in the ab plane and 316 along c, with a harmonic mean of 22.8.", "The remaining notes are on the crystal's structure and ground state.", "The magnetic order is undecided, since the lowest states are too close to rank with confidence."]}, "run_times": {"this_property": ["r²SCAN single point with band energies, 13 runs (20 atoms, 256 k-points, spin-polarised): from 44 s (bands at 100 k-points) to 2.0 min (bands at 320 k-points) on 16 vCPUs (AMD EPYC), summing to 16 min.", "BoltzTraP2, band interpolation and Boltzmann transport, 5 runs (20 atoms, 26 bands): from 5 s (42 irreducible k-points) to 17 s (1,155 irreducible k-points) on 4 vCPUs (AMD EPYC), summing to 43 s.", "Together these used 4.4 vCPU-hours."]}}